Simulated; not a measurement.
{"formula": "BaFe2Al9", "space_group": "P6/mmm", "property": "phonon-limited electrical resistivity", "method": {"name": "An attempt at harmonic phonons and their coupling to the electrons by linear response in r²SCAN, without spin–orbit coupling, and then at the Boltzmann equation, whose result our own script scales to the converged plasma energy", "program": "dft", "known_error": "In our tests it gave 0.35 to 1.6 times the measured resistivities of 37 compounds, and typically 0.85 times."}, "notes": ["Spin fluctuations are left out, and if they are strong here they would add to the resistivity.", "The remaining notes are on the crystal's structure and ground state.", "r²SCAN can give a metal moments that are too large, or that the real one lacks, and can choose the wrong order."], "caution": "Some of these results are doubtful; see the notes after them.", "structure": {"cell": {"a": 7.98, "c": 3.935}, "sites": [["Ba", "1a", 0, 0, 0], ["Fe", "2c", "1/3", "2/3", 0], ["Al", "3f", 0.5, 0, 0], ["Al", "6m", 0.2168, 0.4336, 0.5]], "relaxed_in": "r²SCAN", "starting_structure": "a calculated one from the Materials Project"}, "values": {"resistivity_300K_microohm_cm": null}, "ground_state": {"method": "r²SCAN", "program": "dft", "energy_above_hull_meV_per_atom": 0, "magnetic_order": "antiferromagnetic"}, "notes_on_the_results": {"notes": ["No value is given. The ground state has moments, which a run in PBEsol didn't keep, and this calculation is of the crystal without them.", "The run's numbers follow all the same. They may be far off.", "The DFT code relaxed the crystal again in r²SCAN, where its volume is 0.7% smaller. Linear response gave its harmonic phonons and their coupling to the electrons, on a mesh that stands for a supercell 12 Å wide. The electrons' smearing of 0.4 eV, with which the phonons were calculated, can hide a weak charge-density wave. For the sums over the Fermi surface, the phonons and their coupling were interpolated onto a much denser mesh.", "By the Boltzmann equation, phonons give a perfect crystal 62.4 μΩ cm at 300 K, as the inverse of its mean conductivity. It is 81.5 in the plane of a and b, and 42.5 along c.", "Carriers, in r²SCAN: a plasma energy of 3.11 eV, 0.61 states per eV per atom at the Fermi level, and a root mean square speed of 0.33 × 10⁶ m/s. The plasma energy is a root mean square over directions. It is 2.77 in the plane of a and b, and 3.70 along c.", "Scattering: λ = 0.55, and λ_tr = 0.56 with each collision counted by how much it turns the current. Half of λ_tr comes from phonons under 25.4 meV. The lifetime, by Drude's formula, is 8.08 fs.", "In μΩ cm, the resistivity is 1207 λ_tr over the square of the plasma energy in eV, times 0.92 for how fully 300 K excites the phonons, and times 0.98 for the rest: the current favours the states that scatter least, and the bands change within kT of the Fermi level. With only the temperature and the phonons' excitation changed, as in Ziman's formula, it rises by 0.389% per K at 300 K, and falls to 6.9 μΩ cm at 77 K, where that formula errs high. Half of the resistivity at 77 K comes from phonons under 19.3 meV.", "The mean free path, weighted by the current, is 3.59 nm. A square wire 8 nm wide along c, the best of three directions at right angles, would have 53.8 μΩ cm, if its walls scatter every electron diffusely. Wires in other directions may differ: in our two tests on cubic metals, they gave up to 7% more in NiAl, and about twice as much in ReO₃.", "By Drude's formula, the resistivity is scaled from the plasma energy on the Fermi surface's mesh to the converged one. The mean free path isn't scaled, and its change with the mesh isn't given. With an eighth of the points on the mesh for the Fermi surface, the resistivity comes out 4% higher, and changes by up to 5% along single directions, and the wire's differs by 2%. That is usually mostly the coarser mesh's own error, and no error bar. The full mesh's density of states is within 3% of the converged one. The phonons' own mesh wasn't refined. At q = (0, 0, 0.5) and q = (0.5, 0, 0.5) in the reciprocal axes of the cell that is given, where a distortion would double the primitive cell, the phonons are merely interpolated, so an instability there could be missed."]}, "run_times": {"this_property": ["r²SCAN single point, 2 runs (12 atoms): 8 s (54 k-points) and 9 s (637 k-points) on 4 vCPUs (AMD EPYC).", "r²SCAN relaxation (12 atoms, 250 k-points, 5 steps): 9 s on 16 vCPUs (AMD EPYC).", "r²SCAN DFPT electron–phonon coupling with its ground state, Boltzmann resistivity and Eliashberg equations (12 atoms, 324 k-points, 12-point q-mesh, 6,144-point fine k- and q-mesh): 70 min on 60 vCPUs (Intel Xeon).", "Together these used 70 vCPU-hours."]}}